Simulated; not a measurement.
{"formula": "Li5ReO6", "space_group": "C2/m", "property": "refractive index and optical absorption", "method": {"name": "r²SCAN by independent particles, moved to HSE06's gap, without excitons, local fields, phonons or spin–orbit coupling", "program": "dft", "known_error": "In our tests on 54 crystals with direct gaps over 1.2 eV, it missed the refractive index measured below the gap by 3% on average, while Abbe numbers were about a quarter too high, and absorption near the edge was often only half the measured."}, "notes": ["If p, d or f levels of Re form a band edge, spin–orbit coupling mixes them, which can brighten a weak or forbidden transition, though not one that parity forbids.", "The onsets share the error of HSE06's gap. In our tests on 25 oxides of early transition metals to which it gave 2 to 4 eV, HSE06 missed the measured gap, mostly an edge of absorption, by 0.4 eV on average, and was usually too wide.", "Coordinates of k are in the reciprocal axes of the conventional cell.", "The remaining notes are on the crystal's structure and ground state.", "The gap in r²SCAN is typically 20 to 30% too narrow, by our tests."], "caution": "Some of these results are doubtful; see the notes after them.", "structure": {"cell": {"a": 5.029, "b": 8.676, "c": 4.997, "beta": 110.03}, "sites": [["Li", "2a", 0, 0, 0], ["Li", "4g", 0, 0.3233, 0], ["Li", "4h", 0, 0.1663, 0.5], ["Re", "2d", 0, 0.5, 0.5], ["O", "4i", 0.2717, 0, 0.7266], ["O", "8j", 0.2304, 0.3468, 0.734]], "relaxed_in": "r²SCAN", "starting_structure": "a measured one from the Crystallography Open Database"}, "values": {"refractive_index_at_long_wavelengths": 2.19, "electronic_permittivity": 4.79, "refractive_index_at_589_nm": 2.3, "refractive_index_at_589_nm_by_polarisation": {"at 51° from c": 2.28, "along b": 2.29, "at 31° from a": 2.33}, "birefringence_at_long_wavelengths": 0.044, "birefringence_at_589_nm": 0.056, "abbe_number": 14, "onset_of_direct_absorption_at_1_per_μm_eV": 3.82, "onset_above_band_gap_eV": 0.21, "onset_of_direct_absorption_at_10_per_μm_eV": 3.97, "direct_absorption_at_589_nm_per_μm": 0, "efficiency_of_an_ideal_solar_cell_0.5_μm_thick_by_direct_absorption_percent": 0.3}, "ground_state": {"method": "r²SCAN", "program": "dft", "energy_above_hull_meV_per_atom": 0, "magnetic_order": "none"}, "notes_on_the_results": {"notes": ["Every transition is moved up by 0.98 eV, which makes the least direct gap 3.72 eV, as in HSE06. The band gap in HSE06 is 3.62 eV, and without phonons nothing is absorbed between the two.", "The transition across r²SCAN's least direct gap, at the zone-boundary point k = (0, 1, 0), is forbidden or nearly so: its Kane energy 2|p|²/m is under 0.01 eV. The first transition at that point whose mean Kane energy is 1 eV or more lies 1.31 eV higher.", "The polarisations' onsets lie close together: their spread, from where one reaches 1 per μm to where all do, is 0.08 eV.", "Up to 11 eV, the mean ε₂, smoothed, has peaks of 10 at 5.1 eV and 6.4 at 10.2 eV.", "Spin–orbit coupling, which is left out, narrows the least direct gap by 0.09 eV, and may move the onsets by as much."]}, "run_times": {"this_property": ["HSE06 single point with band energies (12 atoms, 100 k-points, bands at 8 k-points): 16 s on 16 vCPUs (AMD EPYC).", "r²SCAN single point with independent-particle optics, 2 runs (12 atoms, 180 k-points): 10 s (1 k-point for the optics, 22 empty bands) and 1.9 min (33 empty bands) on 4 vCPUs (AMD EPYC).", "Together these used 12 vCPU-minutes."]}}